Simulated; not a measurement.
{"formula": "CuCrHfS4", "space_group": "Imma", "property": "band gap", "method": {"name": "HSE06, without phonons or spin–orbit coupling, but for the values that name the coupling", "program": "dft", "known_error": "In our tests on 44 magnetic insulators of 3d metals, HSE06 missed the measured gap, mostly an edge of absorption, by 0.7 eV on average, and was usually too wide."}, "notes": ["Whether the gap is direct is judged in the zone of the magnetic cell, which is twice as large as the crystal's primitive cell and folds its bands.", "HSE06 can open a false gap in a magnetic chalcogenide, pnictide or intermetallic compound of V, Cr, Fe, Co or Ni that is really a metal, or make a real gap far too wide: in one of our tests three times the measured one.", "That is with the moments along c, and is only an estimate, since a magnet's band edges may be other states in the two methods.", "The remaining notes are on the crystal's structure and ground state.", "r²SCAN can choose the wrong magnetic order, or give one to a crystal that really has none."], "structure": {"cell": {"a": 7.184, "b": 7.208, "c": 10.077}, "sites": [["Cu", "4e", 0, 0.25, 0.6302], ["Cr", "4c", 0.25, 0.25, 0.25], ["Hf", "4a", 0, 0, 0], ["S", "8h", 0, 0.0201, 0.2507], ["S", "8i", 0.2473, 0.25, 0.0075]], "relaxed_in": "r²SCAN", "starting_structure": "a calculated one from the Materials Project"}, "values": {"band_gap_eV": 1.1, "gap_type": "direct", "least_direct_gap_eV": 1.1, "band_gap_with_spin_orbit_eV": 1.1}, "ground_state": {"method": "r²SCAN", "program": "dft", "energy_above_hull_meV_per_atom": 0, "band_gap_eV": 0.47, "band_gap_with_spin_orbit_eV": 0.47, "magnetic_order": "antiferromagnetic"}, "notes_on_the_results": {"notes": ["Spin–orbit coupling doesn't change the gap in r²SCAN on this structure, and so is taken not to change HSE06's.", "The remaining notes are on the crystal's structure and ground state.", "The crystal's relaxation began in space group Ima2 with 14 atoms in the primitive cell, and ended within 0.03 Å of the higher symmetry of space group Imma."]}, "run_times": {"this_property": ["HSE06 single point with band energies (28 atoms, 18 k-points, bands at 2 k-points, spin-polarised): 69 s on 32 vCPUs (AMD EPYC)."]}}